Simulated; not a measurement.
{"formula": "BaCaTe2", "space_group": "C2/m", "property": "electric field gradients and quadrupole couplings", "method": {"name": "r²SCAN+rVV10", "program": "dft", "known_error": "In our tests on 74 crystals, 83 quadrupole couplings of various elements lay typically 10% from the measured ones, and within 25% four times in five, though small ones can be far off."}, "notes": ["The gradients are for atoms at rest. Vzz is the tensor's principal value of largest size. A coupling is the size of eQVzz/h, for the isotope's tabulated quadrupole moment Q (Stone, IAEA, INDC(NDS)-0833, 2021). A site's number counts its element's sites in the structure's order.", "Spin–orbit coupling is left out, which can move the gradients at and beside Te. In our tests it moved some heavy elements' by next to nothing, and Bi's in Bi₂Se₃ by over half.", "The remaining notes are on the crystal's structure and ground state.", "The gap in r²SCAN+rVV10 is typically 20 to 30% too narrow, by our tests.", "With spin–orbit coupling a gap in r²SCAN+rVV10 is usually too narrow, so it needn't be nearer the real one than the gap without."], "caution": "Some of these results are doubtful; see the notes after them.", "values": {"sites": {"Ba": {"Vzz_1e21_V_per_m2": -1.62, "asymmetry": 0.32, "Vzz_axis": "at 57° to its shortest bond (to Te)", "isotope": "137Ba", "quadrupole_coupling_size_MHz": 9.27, "highest_NQR_line_MHz": 4.71}, "Ca": {"Vzz_1e21_V_per_m2": 0.35, "asymmetry": 0.79, "isotope": "43Ca", "quadrupole_coupling_size_MHz": 0.349, "highest_NQR_line_MHz": 0.07}, "Te1": {"Vzz_1e21_V_per_m2": -9.86, "asymmetry": 0.58}, "Te2": {"Vzz_1e21_V_per_m2": 10.0, "asymmetry": 0.44}, "Te3": {"Vzz_1e21_V_per_m2": -1.54, "asymmetry": 0.8}}}, "structure": {"cell": {"a": 15.675, "b": 4.723, "c": 8.223, "beta": 100.07}, "sites": [["Ba", "4i", 0.1308, 0, 0.3733], ["Ca", "4i", 0.3792, 0, 0.1235], ["Te", "2a", 0, 0, 0], ["Te", "2d", 0, 0.5, 0.5], ["Te", "4i", 0.2417, 0, 0.7777]], "relaxed_in": "r²SCAN+rVV10", "starting_structure": "a calculated one from the Alexandria database"}, "ground_state": {"method": "r²SCAN+rVV10", "program": "dft", "energy_above_hull_meV_per_atom": 45, "magnetic_order": "none"}, "notes_on_the_results": {"notes": ["Where the asymmetry is near 1, Vzz's sign and axis say little.", "The remaining notes are on the crystal's structure and ground state.", "Another structure of this formula, one from Alexandria in space group R-3m, lies 20 meV per atom below the crystal."]}, "run_times": {"this_property": ["r²SCAN+rVV10 single point with electric field gradients (8 atoms, 128 k-points): 26 s on 4 vCPUs (Intel Xeon)."]}}